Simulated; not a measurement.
{"formula": "RhAu7", "space_group": "Fm-3m", "property": "relaxed structure and formation energy", "method": {"name": "r²SCAN", "program": "our DFT code", "known_error": "On alloys and other crystals with few anions or none in our tests, it missed measured formation enthalpies by 0.05 eV per atom and volumes by 1.5% on average. Its competing phases and elements may have used any of our builds. Put on one zero, their energies agreed within 0.13 meV per atom in nine of ten, but about one magnetic run in fifty ended in another state."}, "notes": ["A learned potential took the relaxation's first steps, and DFT finished it. No distortion of lower symmetry was looked for, except any that an order of spins or orbitals brings, so the crystal may be unstable against one.", "The values with spin–orbit coupling rest on a further run, with no atom moved. All the others leave it out. In our tests on six compounds, our DFT code and VASP differed by 0.01 eV per atom on average in the coupling's effect on the formation energy.", "The hull is built from a list of measured and predicted phases of these elements, in the same method. Most of those were relaxed by a learned potential and then loosely by DFT, which in a few left the potential's cell as it was.", "In our tests the cohesive energies of 22 transition metals missed by 0.4 eV per atom on average, and a compound carries its elements' errors in proportion.", "The states at the Fermi level are averaged over about 0.1 eV.", "A label such as Au1 counts that element's sites, in the structure's order.", "The formation energy is relative to fcc Rh and fcc Au.", "Our list of phases has no other structure of this formula, so none was compared."], "structure": {"cell": {"a": 8.167}, "sites": [["Rh", "4a", 0, 0, 0], ["Au", "4b", 0.5, 0.5, 0.5], ["Au", "24d", 0, 0.25, 0.25]], "relaxed_in": "r²SCAN", "before_relaxation": {"source": "a calculated one from the Alexandria database", "space_group": "Fm-3m", "cell": {"a": 8.241}, "sites": [["Rh", "4a", 0, 0, 0], ["Au", "4b", 0.5, 0.5, 0.5], ["Au", "24d", 0, 0.25, 0.25]]}}, "values": {"formation_energy_eV_per_atom": 0.071, "energy_above_hull_meV_per_atom": 71, "cohesive_energy_eV_per_atom": 3.6, "band_gap_eV": 0.0, "states_at_fermi_level_per_eV_per_atom": 0.59, "unenhanced_sommerfeld_coefficient_mJ_per_K2_per_mol_of_atoms": 1.39, "density_g_per_cm3": 18.07, "volume_Å3_per_atom": 17.02, "magnetic_order": "none", "formation_energy_with_spin_orbit_eV_per_atom": 0.059, "band_gap_with_spin_orbit_eV": 0.0, "states_at_fermi_level_with_spin_orbit_per_eV_per_atom": 0.62, "dimensions_of_bonding": 3, "is_polar": false, "nearest_neighbours_Å": {"Au–Au": 2.89, "Rh–Au": 2.89}, "neighbours": {"Rh": "12 Au at 2.89 Å [cuboctahedron]", "Au1": "12 Au at 2.89 Å [cuboctahedron]", "Au2": "2 Rh at 2.89 Å and 10 Au at 2.89 Å [cuboctahedron]"}, "lowest_mixture_of_other_formulas": [{"formula": "Au", "share_of_atoms": 0.875}, {"formula": "Rh", "share_of_atoms": 0.125}], "energy_above_that_mixture_meV_per_atom": 71}, "notes_on_the_results": {"notes": ["No lower state came from starting with parallel or opposed spins."]}, "run_times": {"relaxation_and_ground_state": ["The learned potential PET-MAD, first guess at the structure, which DFT may not use (8 atoms): 15 s on 4 vCPUs (AMD EPYC).", "Our DFT code, r²SCAN single point, 8 runs: from 3 s (8 atoms, 6×6×6 k-mesh, light settings) to 45 s (16 atoms, 108 k-points, spin-polarised, light settings) on 4 vCPUs, summing to 2.0 min.", "Our DFT code, r²SCAN relaxation (8 atoms, 7×7×7 k-mesh, 4 steps): 9 s on 4 vCPUs (Intel Xeon 6975P-C).", "Our DFT code, r²SCAN single point with band energies (8 atoms, 7×7×7 k-mesh, bands at 72 k-points): 13 s on 4 vCPUs (Intel Xeon 6975P-C).", "Our DFT code, r²SCAN single point with density of states (8 atoms, 5×5×5 k-mesh, 10×10×10 k-mesh for the density of states): 5 s on 4 vCPUs (AMD EPYC 9R45).", "Our DFT code, r²SCAN+SOC single point with density of states (8 atoms, 5×5×5 k-mesh, 10×10×10 k-mesh for the density of states): 23 s on 4 vCPUs (Intel Xeon 6975P-C).", "Together these used 12 vCPU-minutes."]}}